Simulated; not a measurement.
{"fragment": "Ni(CH3N(CH3)CH2CHN(CH3)CH3)", "formula": "NiC6H15N2", "face": "NiSi₂(111)", "about": "Part of a network of reactions for the thermal atomic layer deposition of NiSi2 on itself. The slab was cut from the crystal at rev-vdW-DF2's lattice (a = 5.437 Å), and is 10.9 Å thick, with its lowest 50% of atoms held and Si outermost. In rev-vdW-DF2 it had the lowest surface energy of 18 endings of 9 low-index faces that aren't polar, each in its smallest cell, at chemical potentials midway between those of the film's equilibria with its two neighbouring solids. In rev-vdW-DF2's tests of this slab with Cl, CO and an adatom, a finer k-mesh than the energies' moved an energy of adsorption by up to 0.02 eV (2.5%), a wider cell (where the site was the same) by 0.009 eV (1.1%), and more held layers by 0.01 eV (1.2%), where the percentages are of those energies' mean size.", "method": "Plane-wave PAW DFT. rev-vdW-DF2 made the structures and vibrations, from starts that learned potentials proposed, and r²SCAN+rVV10, optB88-vdW and RPBE are single points on those structures. optB88-vdW is close kin to rev-vdW-DF2, so their agreement shows little, and RPBE has no dispersion, so it binds large fragments too weakly. A star marks what is adsorbed. Each fragment is alone in its cell on a clean face, where a film that grows is crowded and rough. Energies are electronic, with no zero-point energy unless they say so. The slab is Ni36Si72, with its lowest 54 atoms held, in a cell of 1.15 nm² by 27.5 Å, with a dipole correction. Its k-mesh is 2×2 shifted for structures and 3×3 shifted for energies, which are extrapolated from a Gaussian smearing of 0.2 eV. Each energy had a search for lower electronic states. rev-vdW-DF2's also tested for a magnet, and the other methods have spin only where it found one. Free molecules and solids were relaxed in rev-vdW-DF2 too, in cells and meshes of their own, and each method has one cutoff for them and the slab. Atoms count as bonded within 1.22 times the sum of their covalent radii plus 0.1 Å, and hollows of different stacking aren't told apart. Wavenumbers are with the slab held still, so by the reduced mass the stretch of a bond to one of its atoms is too low, by up to about half where that atom is much the lighter.", "search": "The learned potential PET-MAD relaxed 112 starts, which were made by docking it at random sites. It then tried 96 changes to the lowest. Another learned potential relaxed 144 more starts. DFT relaxed 5 of the proposed structures.", "known_errors": ["Against 9 binding energies of H, O and small molecules on Ru, Rh and Ir, derived from measurements, the mean absolute error was 0.33 eV (29% of the mean size) in rev-vdW-DF2, 0.49 (43%) in r²SCAN+rVV10, 0.33 (29%) in optB88-vdW and 0.29 (25%) in RPBE. In rev-vdW-DF2, all of them were too strong. RPBE's error is mostly that of NH₃ and two alkanes, which it binds too weakly or not at all. In rev-vdW-DF2, 7 differences between them of over 0.2 eV (0.61 on average) were 25% off, and 100% had the right sign. So rev-vdW-DF2 missed our pass mark (0.2 eV and 25%, with differences under 50% off and 85% right in sign). Trends between faces are barely tested. No measured case had a halogen, a precursor or a large ligand, or was on Mo or a compound.", "In all 26 whole reactions that were checked against tabulated enthalpies (of metal halides, carbonyls and RuO₄), all four methods put the way from the gaseous precursor to the film too far uphill, by a mean 1.6 to 1.9 eV a molecule (47% to 57% of the mean size). Their spread doesn't show this error, and how it's shared among the steps is unknown.", "A random 75 early fragments were searched again, about three times as hard and from another seed. In rev-vdW-DF2 that found a state over 0.1 eV lower (3% of a mean formation energy) in 6 of them, by at most 0.8 eV. The larger ones among them had had about 50 to 65 starts on PET-MAD, where later ones have 112."], "formation_energy_eV": {"reaction": "Ni(solid) + 6 CH4(g) + 2 NH3(g) → Ni(CH3N(CH3)CH2CHN(CH3)CH3)* + 7.5 H2(g)", "rev-vdW-DF2": 4.2, "r²SCAN+rVV10": 4.82, "optB88-vdW": 4.13, "RPBE": 7.22, "range": "3.09 eV, 61% of their mean size (0.69 eV without RPBE)", "signs": "agree"}, "in_rev-vdW-DF2": {"bonded": "Ni to 3 Ni and 4 Si; N to 1 Si (×2)", "bonds_to_the_slab_Å": {"Ni1–Si(s)": [2.21, 2.25, 2.28, 2.31], "Ni1–Ni(s)": [2.54, 2.56, 2.61], "N6–Si(s)": [2.03], "N16–Si(s)": [2.17]}, "own_bonds_Å": {"C2–N6": 1.48, "N6–C7": 1.48, "Ni1–C11": 1.99, "N6–C11": 1.54, "C11–C13": 1.52, "C13–N16": 1.5, "N16–C17": 1.48, "N16–C21": 1.48}, "bader_charge_e": -0.68, "bader_charges_e": {"Ni1": -0.28, "C2": 0.28, "N6": -1.11, "C7": 0.28, "C11": 0.05, "C13": 0.28, "N16": -1.05, "C17": 0.28, "C21": 0.29}, "work_function_eV": {"clean": 4.74, "with_it": 3.11}, "d_band_centre_of_the_bonded_atoms_when_clean_eV": -2.67, "largest_move_of_a_slab_atom_Å": 0.25, "wavenumbers_cm-1": "73 90 100 138 151 183 200 205 212 228 245 271 273 294 302 311 322 346 428 430 452 482 522 557 741 826 868 907 960 996 1004 1040 1045 1073 1078 1126 1153 1166 1176 1205 1223 1274 1319 1364 1379 1383 1406 1407 1415 1424 1425 1430 1438 1441 1444 1450 1459 2856 2915 2919 2921 2928 2941 2962 2994 2999 3000 3010 3026 3030 3034 3038", "poses_and_their_eV_above_it_on_the_structures_mesh": [["Ni to 3 Ni and 4 Si; C to 1 Si", -0.01], ["Ni to 3 Ni and 4 Si; N to 1 Si (×2)", 0.0], ["Ni to 3 Ni and 4 Si; N to 1 Si", 0.26], ["Ni to 3 Ni and 4 Si; C to 1 Si; N to 1 Si", 0.38]], "structure_Å": "Ni1 0.00 0.00 0.56; C2 -2.21 2.54 2.82; H3 -3.28 2.73 2.64; H4 -2.01 2.52 3.90; H5 -1.64 3.34 2.34; N6 -1.88 1.22 2.22; C7 -2.82 0.21 2.75; H8 -2.74 0.18 3.85; H9 -2.56 -0.77 2.33; H10 -3.85 0.47 2.46; C11 -0.44 0.71 2.36; H12 -0.47 -0.10 3.11; C13 0.54 1.79 2.79; H14 0.55 1.97 3.89; H15 0.30 2.75 2.30; N16 1.95 1.50 2.39; C17 2.45 0.24 2.98; H18 1.82 -0.59 2.64; H19 3.48 0.06 2.64; H20 2.43 0.31 4.09; C21 2.82 2.62 2.82; H22 3.84 2.44 2.47; H23 2.81 2.69 3.92; H24 2.45 3.56 2.39; Si(s) -0.02 0.06 -1.65; Ni(s) -1.95 -1.03 -0.73; Ni(s) -0.03 2.27 -0.72; Ni(s) 1.92 -1.04 -0.73; Si(s) 1.91 1.21 0.24; Si(s) -1.95 1.19 0.19; Si(s) -0.02 -2.20 0.09"}, "run_times": ["a search for a fragment's poses with the learned potential PET-MAD (132 atoms): 1,129 s on 16 vCPUs (AMD EPYC).", "relaxations with a learned potential, and not DFT (132 atoms): 40 s on one shared H100.", "rev-vdW-DF2 relaxation of a slab, 6 runs (108 to 132 atoms): 33 to 897 s each on 16 vCPUs (AMD EPYC, Intel Xeon).", "rev-vdW-DF2 single point on a slab, with a search for lower electronic states, 4 runs (108 to 132 atoms): 26 to 1,081 s each on 16 vCPUs (AMD EPYC, Intel Xeon).", "r²SCAN+rVV10 single point on a slab, with a search for lower electronic states, 2 runs (108 to 132 atoms): 128 to 173 s each on 16 vCPUs (AMD EPYC).", "optB88-vdW single point on a slab, with a search for lower electronic states, 2 runs (108 to 132 atoms): 47 to 70 s each on 16 vCPUs (AMD EPYC).", "RPBE single point on a slab, with a search for lower electronic states, 2 runs (108 to 132 atoms): 40 to 45 s each on 16 vCPUs (AMD EPYC).", "rev-vdW-DF2 force constants of an adsorbate by finite differences in the DFT code, 4 runs (132 atoms): 536 to 2,186 s each on 16 vCPUs (AMD EPYC, Intel Xeon)."]}